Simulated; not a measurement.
{"formula": "RbCa(CO3)F", "space_group": "P-62m", "property": "second-order optical susceptibility", "method": {"name": "r²SCAN perturbation theory to third order, for the electrons at low frequency with the ions held", "program": "The DFT code, with our own scripts for the figures over directions", "known_error": "In our tests on 17 crystals with gaps over 1.5 eV in r²SCAN, a main entry was typically 15% from the one measured with infrared light and at worst 3 times it, in NaNO₂, and small entries were far rougher."}, "notes": ["The response has local fields but no excitons, and keeps r²SCAN's own gap, which is about 5.0 eV on its k-mesh, though a mesh can miss the band edges.", "d is half of χ⁽²⁾, in Voigt's notation with x along a and z along c. Symmetry, and Kleinman's at low frequency, gives the entries that aren't listed, and all change sign in the inverted crystal.", "A powder's d is Kurtz and Perry's root mean square over orientations, which ignores phase matching. The largest d is a size, without its sign.", "Miller's ratio is the powder's d over the cube of the mean linear susceptibility.", "The remaining notes are on the crystal's structure and ground state.", "The gap in r²SCAN is typically 20 to 30% too narrow, by our tests."], "values": {"powder_d_pm_per_V": 0.82, "largest_d_with_pump_and_harmonic_polarised_alike_pm_per_V": 1.18, "light_polarised_for_that_d": "along a", "d_pm_per_V": {"d11": 1.18}, "refractive_indices_for_light_polarised": {"across c": 1.565, "along c": 1.456}, "miller_ratio_pm_per_V": 0.339}, "structure": {"cell": {"a": 9.163, "c": 4.433}, "sites": [["Rb", "3f", 0.2812, 0, 0], ["Ca", "3g", 0.6125, 0, 0.5], ["C", "1b", 0, 0, 0.5], ["C", "2d", "1/3", "2/3", 0.5], ["O", "3g", 0.8599, 0, 0.5], ["O", "6k", 0.2054, 0.516, 0.5], ["F", "3f", 0.6157, 0, 0]], "relaxed_in": "r²SCAN", "starting_structure": "a measured one from the Crystallography Open Database"}, "ground_state": {"method": "r²SCAN", "program": "dft", "energy_above_hull_meV_per_atom": 0, "magnetic_order": "none"}, "run_times": {"this_property": ["r²SCAN DFPT Raman tensors and χ⁽²⁾ with their ground state (21 atoms, 16 k-points, 45-point k-mesh for the density and further k-points of its own for the field's response): 58 s on 16 vCPUs (Intel Xeon)."]}}